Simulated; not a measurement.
{"formula": "Bi2OSe2", "space_group": "Ibam", "property": "electric field gradients and quadrupole couplings", "method": {"name": "r²SCAN", "program": "dft", "known_error": "In our tests on 74 crystals, 83 quadrupole couplings of various elements lay typically 10% from the measured ones, and within 25% four times in five, though small ones can be far off."}, "notes": ["The gradients are for atoms at rest. Vzz is the tensor's principal value of largest size. A coupling is the size of eQVzz/h, for the isotope's tabulated quadrupole moment Q (Stone, IAEA, INDC(NDS)-0833, 2021, and for Bi arXiv:2503.19488). The gradients are calculated with harder PAW data than usual, which can change the gradients at elements other than Bi by about a tenth.", "Spin–orbit coupling is left out, which can move the gradients at and beside Bi. In our tests it moved some heavy elements' by next to nothing, and Bi's in Bi₂Se₃ by over half.", "The remaining notes are on the crystal's structure and ground state.", "Without spin–orbit coupling, the gap in r²SCAN of a compound of Pb, Bi or Po can be far wider than the real one, as it is in PbTe and Bi₂Te₃.", "With spin–orbit coupling a gap in r²SCAN is usually too narrow, so it needn't be nearer the real one than the gap without."], "caution": "The crystal's structure or ground state is in some doubt; see the notes after the results.", "values": {"sites": {"Bi": {"Vzz_1e21_V_per_m2": -34.7, "asymmetry": 0.15, "Vzz_axis": "at 75° to its shortest bond (to O)", "isotope": "209Bi", "quadrupole_coupling_size_MHz": 354, "highest_NQR_line_MHz": 58.9}, "O": {"Vzz_1e21_V_per_m2": -2.5, "asymmetry": 0.13, "isotope": "17O", "quadrupole_coupling_size_MHz": 1.55, "highest_NQR_line_MHz": 0.463}, "Se": {"Vzz_1e21_V_per_m2": 18.4, "asymmetry": 0.57}}}, "structure": {"cell": {"a": 7.041, "b": 11.72, "c": 5.87}, "sites": [["Bi", "8j", 0.2162, 0.0893, 0], ["O", "4a", 0, 0, 0.25], ["Se", "8j", 0.1518, 0.3676, 0]], "relaxed_in": "r²SCAN", "starting_structure": "a calculated one from the Alexandria database"}, "ground_state": {"method": "r²SCAN", "program": "dft", "energy_above_hull_meV_per_atom": 102, "magnetic_order": "none"}, "notes_on_the_results": {"notes": ["By Löwdin's projections, Bi's p orbital along the axis of Vzz holds 0.77 electrons, and the two across it 0.64 each on average. These counts move charge from anions to cations, so they compare only between sites with like neighbours, and to about 0.03 electron. In our tests an imbalance of under 0.2 electron followed the gradient poorly.", "The remaining notes are on the crystal's structure and ground state.", "Another structure of this formula, one from the Materials Project in space group P4/nmm, lies 72 meV per atom below the crystal."]}, "run_times": {"this_property": ["r²SCAN single point with electric field gradients (10 atoms, 160 k-points, 800 eV cutoff): 47 s on 4 vCPUs (AMD EPYC).", "r²SCAN single point (10 atoms, 160 k-points): 21 s on 4 vCPUs (AMD EPYC).", "Together these used 4.5 vCPU-minutes."]}}